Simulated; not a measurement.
{"material": "amorphous SiO₂/largely crystalline HfO₂ with an oxide layer of 50% In and 50% Ti", "family": "dipole layers between amorphous silica and largely crystalline hafnia", "design": {"dopant": "In", "codopant": "Ti", "share": 50}, "added_cations_1e14_per_cm2": {"In": 3.63, "Ti": 3.63}, "method": "Learned potentials made this structure. NEP89 quenched the two films, and PET-MAD relaxed them, and then, with every mass set to 25 u, melted the middle of the stack at 5000 K, held it at 3200 K for 4.5 ps, cooled it to 1400 K in 9 ps and then to 100 K, and relaxed it. r²SCAN at 500 eV (PAW, Γ point, dipole correction) then relaxed it for up to 12 steps, towards 0.12 eV/Å. Atoms tagged 0 stayed where the potentials put them, and those tagged 2 moved as one body. The undoped stacks' and crystalline oxides' values were calculated beforehand in the DFT code, with the same PAW files. A threshold shift is the vacuum step of a blank, which is the same stack with a layer of HfO₂, less this stack's.", "check_against_measurements": "This method missed its check: for six elements, differences between mean shifts were 0.32 V off, where 0.25 was allowed and predicting no change gives 0.44. That supports a large change's direction, and not its size. The other quantities are unchecked. No measured shift was compared for In. Measured with Ti alone, in other stacks: about +0.25 V for 1 nm of its oxide (Maeng et al., Applied Physics Letters 96, 082905, 2010).", "limits": "There is no silicon channel, gate metal or fixed charge, and the layer was put at the interface by hand. The potentials have no explicit long-range electrostatics. PET-MAD's energies favour large dipoles more than r²SCAN's do, so it probably exaggerates differences between layers. The slab's free faces can set its gap. The melt's height is fixed by an assumed volume for each oxide, which the added thickness mostly repeats.", "note": "This is one small glass. Its step scatters from glass to glass by 0.6 to 1.2 V, depending on the layer, so only the mean of many is a prediction. A state's shares are as the DFT code divides it among the atoms, and another division would give other shares.", "zero_of_the_shifts": "The blank only adds HfO₂ to HfO₂, which should shift nothing, yet its vacuum step lies 0.26 ± 0.05 V from that of the stack with no layer, for an unknown cause. So the zero of these shifts is unsure by about that much, and those from the blank were mostly more negative than the measured ones. This layer's mean shift is negative from the blank and positive from the stack with no layer, so the calculation doesn't show which way it moves a threshold.", "threshold_shift_of_all_cells_V": {"mean": -0.048, "standard_error": 0.059, "cells": 126, "mean_from_the_stack_with_no_layer": 0.223}, "r2SCAN": {"vacuum_step_hafnia_less_silica_eV": -2.128, "slab_gap_eV": 3.832, "highest_filled_state_shares": {"O": 0.95, "Si": 0.02, "Hf": 0.0, "Ti": 0.01, "In": 0.01}, "lowest_empty_state_shares": {"O": 0.27, "Si": 0.01, "Hf": 0.04, "Ti": 0.65, "In": 0.03}, "threshold_shift_V": 1.38, "largest_force_left_eV_per_angstrom": 0.099, "dopants": {"In": {"effective_coordination_number": 5.03, "oxygen_bond_angstrom": 2.141, "share_of_its_oxygens_on_Si": 0.21, "share_of_its_oxygens_on_Hf": 0.84}, "Ti": {"effective_coordination_number": 4.46, "oxygen_bond_angstrom": 1.878, "share_of_its_oxygens_on_Si": 0.38, "share_of_its_oxygens_on_Hf": 0.56}}, "Si_O_Si_bridges": 43, "oxygens_on_one_Si": 11, "O_O_bonds": 0}, "structure_from_the_learned_potentials": {"cell_angstrom": [10.5, 10.5, 29.0], "elements": "O Si Si O Si Si O O O O O O O O Si Si O Si O O Si O Si O O O O O O O O O Si Si Si Si O Si O O O O O O O O O Si Si Si O O Si O Si Si Si O O Si O Si O O O O O O O O Si O O O O Hf O Hf Hf O O Hf O O Hf O O O O O O O O O Hf O O O O Hf Hf O Hf Hf Hf O O Hf O Hf O O Hf Hf Hf O Hf O Hf Hf O Hf O O O O O O O O O O O O Hf O O Hf O O Hf Hf O O O O O O O Ti Ti In Ti In Ti O O O In O O O In O O O", "tags": "0011110101001001111010101000011110000011100111111000010001011110000010012121122121112112222211121212122112222122222112121111111221211112222112121111111111111111111111", "positions_angstrom": [[3.792, 8.636, 7.742], [7.759, 6.128, 6.009], [9.625, 1.112, 9.539], [6.25, 8.007, 14.287], [10.319, 8.797, 8.909], [0.481, 9.777, 11.544], [2.529, 9.743, 5.813], [4.2, 5.311, 9.967], [0.84, 8.974, 7.616], [9.547, 7.385, 8.979], [9.82, 1.981, 8.144], [0.315, 0.647, 6.124], [0.62, 8.746, 10.305], [5.934, 2.507, 5.718], [5.158, 8.145, 8.483], [6.043, 0.113, 11.964], [4.589, 2.66, 15.171], [3.178, 1.07, 9.192], [7.373, 9.738, 11.866], [5.305, 6.587, 8.101], [8.164, 4.872, 13.255], [7.894, 6.068, 7.62], [3.608, 6.0, 11.323], [7.062, 10.428, 5.672], [6.51, 3.213, 9.662], [6.581, 5.103, 5.56], [7.075, 1.338, 7.87], [5.059, 8.904, 5.435], [7.426, 7.683, 5.6], [5.118, 8.469, 10.028], [3.145, 10.207, 10.08], [5.991, 0.877, 10.526], [7.91, 3.564, 10.435], [0.003, 4.905, 6.147], [1.467, 10.311, 6.897], [2.9, 5.617, 5.942], [6.392, 8.9, 7.74], [5.436, 4.038, 6.026], [2.476, 4.832, 11.633], [3.066, 7.559, 11.138], [4.675, 9.696, 12.163], [0.161, 3.307, 5.994], [8.515, 2.015, 5.821], [4.568, 6.103, 12.601], [1.825, 9.656, 12.433], [8.666, 2.121, 10.357], [0.156, 0.699, 10.79], [3.146, 2.534, 14.295], [6.078, 1.712, 9.134], [7.073, 1.446, 6.252], [10.377, 5.223, 7.746], [4.625, 1.343, 8.45], [3.629, 8.592, 6.106], [8.72, 4.83, 9.765], [6.535, 8.962, 6.101], [9.963, 1.967, 6.524], [4.356, 5.309, 8.365], [0.908, 3.121, 12.114], [9.2, 5.596, 5.426], [2.421, 3.137, 11.538], [2.755, 2.374, 10.134], [3.852, 9.014, 10.942], [9.309, 10.096, 8.954], [1.372, 5.433, 5.474], [4.016, 4.548, 5.355], [2.956, 5.472, 7.567], [5.168, 4.098, 7.641], [2.117, 0.875, 7.971], [7.65, 7.632, 16.537], [3.246, 7.139, 5.534], [9.157, 5.873, 8.599], [6.089, 1.075, 13.29], [4.292, 7.42, 23.645], [4.591, 5.295, 15.472], [0.795, 10.234, 23.6], [8.121, 7.914, 18.427], [7.805, 1.094, 19.558], [0.794, 3.614, 22.111], [4.295, 8.866, 22.123], [6.121, 8.986, 18.125], [6.046, 5.029, 21.629], [4.18, 7.857, 18.336], [7.024, 4.748, 14.424], [6.115, 4.13, 17.607], [4.294, 3.613, 22.113], [0.858, 1.263, 19.693], [2.544, 3.774, 17.948], [6.046, 10.279, 21.639], [0.793, 4.98, 23.586], [7.792, 10.233, 23.6], [7.796, 4.981, 23.586], [2.544, 5.028, 21.63], [7.754, 3.714, 19.885], [2.51, 1.114, 14.722], [2.47, 0.023, 19.526], [7.792, 2.176, 23.641], [1.131, 6.357, 13.593], [7.792, 7.42, 23.644], [4.27, 9.054, 19.996], [6.043, 6.276, 23.216], [7.844, 2.445, 17.939], [4.292, 2.174, 23.644], [0.794, 8.868, 22.126], [2.669, 5.078, 19.467], [9.619, 0.112, 19.498], [2.545, 2.499, 21.828], [9.544, 7.753, 21.834], [7.794, 8.867, 22.124], [9.543, 10.28, 21.644], [4.561, 6.98, 14.398], [6.043, 7.753, 21.833], [2.543, 10.28, 21.641], [9.543, 6.274, 23.216], [9.542, 1.032, 23.225], [2.544, 6.275, 23.216], [0.854, 9.164, 19.944], [9.41, 5.062, 19.453], [0.794, 2.176, 23.64], [2.869, 10.117, 15.924], [6.043, 1.028, 23.222], [1.044, 8.912, 15.779], [1.222, 8.291, 13.857], [7.156, 2.451, 15.908], [4.725, 7.72, 16.424], [0.789, 4.273, 19.911], [3.16, 8.428, 14.43], [5.966, 1.43, 17.968], [9.543, 2.501, 21.83], [4.298, 10.232, 23.597], [7.837, 9.135, 20.044], [4.295, 4.979, 23.586], [4.318, 3.792, 19.946], [2.33, 6.745, 18.402], [4.196, 1.042, 19.733], [6.025, 0.025, 19.517], [9.545, 5.028, 21.628], [6.042, 2.5, 21.829], [7.792, 3.615, 22.111], [2.544, 7.754, 21.833], [2.46, 1.122, 17.505], [6.061, 4.903, 19.501], [2.544, 1.03, 23.223], [9.551, 9.282, 18.007], [0.794, 7.42, 23.645], [9.614, 4.334, 13.826], [9.565, 1.396, 17.783], [10.011, 9.067, 12.753], [2.052, 3.726, 14.582], [9.442, 3.9, 17.866], [5.873, 4.086, 15.659], [0.857, 4.507, 13.402], [0.814, 8.133, 17.863], [6.362, 8.785, 16.057], [0.777, 2.597, 18.001], [6.185, 1.056, 15.108], [8.41, 6.38, 12.787], [7.361, 10.221, 15.431], [7.695, 3.956, 11.986], [7.991, 8.289, 13.027], [9.886, 6.744, 18.526], [7.562, 6.241, 19.423], [2.723, 9.234, 17.868], [4.136, 2.4, 18.086], [4.566, 6.23, 19.391], [3.451, 2.577, 12.682], [4.858, 10.36, 15.831]]}, "structure_after_r2SCAN": {"cell_angstrom": [10.5, 10.5, 29.0], "elements": "O Si Si O Si Si O O O O O O O O Si Si O Si O O Si O Si O O O O O O O O O Si Si Si Si O Si O O O O O O O O O Si Si Si O O Si O Si Si Si O O Si O Si O O O O O O O O Si O O O O Hf O Hf Hf O O Hf O O Hf O O O O O O O O O Hf O O O O Hf Hf O Hf Hf Hf O O Hf O Hf O O Hf Hf Hf O Hf O Hf Hf O Hf O O O O O O O O O O O O Hf O O Hf O O Hf Hf O O O O O O O Ti Ti In Ti In Ti O O O In O O O In O O O", "tags": "0011110101001001111010101000011110000011100111111000010001011110000010012121122121112112222211121212122112222122222112121111111221211112222112121111111111111111111111", "positions_angstrom": [[3.792, 8.636, 7.742], [7.759, 6.128, 6.009], [9.723, 1.094, 9.533], [6.793, 7.936, 13.895], [10.352, 8.769, 8.9], [0.837, 9.784, 11.4], [2.529, 9.743, 5.813], [4.144, 5.242, 9.939], [0.84, 8.974, 7.616], [9.547, 7.38, 9.018], [9.82, 1.981, 8.144], [0.315, 0.647, 6.124], [0.775, 8.69, 10.221], [5.934, 2.507, 5.718], [5.158, 8.145, 8.483], [6.306, -0.076, 11.788], [5.021, 2.49, 15.052], [3.203, 1.051, 9.163], [7.623, 9.54, 11.567], [5.305, 6.587, 8.101], [8.558, 4.926, 13.093], [7.894, 6.068, 7.62], [3.703, 5.902, 11.338], [7.062, 10.428, 5.672], [6.556, 3.143, 9.732], [6.581, 5.103, 5.56], [7.075, 1.338, 7.87], [5.059, 8.904, 5.435], [7.426, 7.683, 5.6], [4.95, 8.336, 10.046], [3.242, 10.2, 10.017], [6.132, 0.718, 10.396], [7.991, 3.51, 10.428], [0.003, 4.905, 6.147], [1.467, 10.311, 6.897], [2.9, 5.617, 5.942], [6.392, 8.9, 7.74], [5.436, 4.038, 6.026], [2.552, 4.751, 11.706], [3.089, 7.438, 11.415], [4.898, 9.652, 12.121], [0.161, 3.307, 5.994], [8.515, 2.015, 5.821], [4.889, 5.865, 12.399], [2.318, 9.585, 12.109], [8.793, 2.085, 10.399], [0.384, 0.686, 10.693], [3.572, 2.417, 14.172], [6.091, 1.678, 9.116], [7.073, 1.446, 6.252], [10.377, 5.223, 7.746], [4.625, 1.343, 8.45], [3.629, 8.592, 6.106], [8.736, 4.79, 9.73], [6.535, 8.962, 6.101], [9.963, 1.967, 6.524], [4.356, 5.309, 8.365], [1.23, 2.867, 12.272], [9.2, 5.596, 5.426], [2.657, 3.07, 11.544], [2.85, 2.364, 10.111], [3.787, 9.045, 11.07], [9.366, 10.076, 9.006], [1.372, 5.433, 5.474], [4.016, 4.548, 5.355], [2.956, 5.472, 7.567], [5.168, 4.098, 7.641], [2.117, 0.875, 7.971], [8.377, 7.558, 16.043], [3.246, 7.139, 5.534], [9.157, 5.873, 8.599], [6.513, 0.942, 13.066], [4.988, 7.351, 23.148], [4.956, 5.061, 15.2], [1.49, 10.165, 23.104], [8.805, 7.822, 17.948], [8.46, 1.037, 19.029], [1.49, 3.546, 21.614], [4.99, 8.797, 21.626], [6.819, 8.861, 17.676], [6.742, 4.96, 21.132], [4.847, 7.747, 17.934], [7.371, 5.108, 14.23], [6.742, 4.024, 17.181], [4.989, 3.545, 21.616], [1.512, 1.202, 19.142], [3.218, 3.637, 17.491], [6.742, 10.21, 21.142], [1.489, 4.911, 23.089], [8.487, 10.165, 23.103], [8.492, 4.912, 23.089], [3.24, 4.959, 21.133], [8.446, 3.624, 19.378], [3.031, 0.91, 14.314], [3.13, -0.03, 19.031], [8.487, 2.107, 23.144], [1.461, 6.13, 13.685], [8.487, 7.352, 23.147], [4.983, 8.997, 19.527], [6.739, 6.207, 22.719], [8.512, 2.367, 17.414], [4.988, 2.105, 23.147], [1.49, 8.799, 21.629], [3.355, 4.944, 18.982], [10.281, 0.048, 18.989], [3.24, 2.431, 21.331], [10.24, 7.684, 21.337], [8.49, 8.798, 21.628], [10.238, 10.211, 21.147], [5.205, 6.751, 14.139], [6.739, 7.684, 21.336], [3.239, 10.212, 21.144], [10.239, 6.206, 22.719], [10.238, 0.964, 22.728], [3.239, 6.207, 22.719], [1.548, 9.09, 19.458], [10.107, 4.944, 18.944], [1.49, 2.107, 23.143], [3.469, 9.926, 15.476], [6.739, 0.96, 22.726], [1.642, 8.768, 15.39], [1.79, 8.024, 13.544], [7.725, 2.487, 15.377], [5.466, 7.484, 16.078], [1.472, 4.199, 19.436], [3.732, 8.141, 14.132], [6.662, 1.257, 17.333], [10.238, 2.432, 21.333], [4.994, 10.163, 23.1], [8.529, 9.075, 19.551], [4.99, 4.911, 23.089], [5.014, 3.687, 19.469], [3.015, 6.632, 17.963], [4.895, 0.965, 19.156], [6.708, -0.066, 19.004], [10.24, 4.959, 21.131], [6.738, 2.432, 21.332], [8.488, 3.546, 21.614], [3.24, 7.685, 21.336], [3.088, 0.986, 17.006], [6.738, 4.824, 19.051], [3.239, 0.962, 22.726], [10.236, 9.187, 17.546], [1.49, 7.351, 23.148], [9.887, 4.247, 13.783], [10.198, 1.295, 17.227], [10.528, 9.081, 12.689], [2.375, 3.445, 14.676], [10.128, 3.802, 17.337], [6.379, 4.014, 15.318], [1.168, 4.302, 13.483], [1.494, 8.005, 17.434], [7.018, 8.663, 15.637], [1.454, 2.473, 17.325], [6.748, 0.942, 14.848], [8.99, 6.339, 12.478], [7.987, 10.15, 15.063], [7.896, 3.932, 11.988], [8.55, 8.263, 12.745], [10.563, 6.638, 18.054], [8.248, 6.141, 18.91], [3.403, 9.116, 17.429], [4.805, 2.27, 17.477], [5.237, 6.134, 18.977], [3.868, 2.685, 12.583], [5.454, 10.144, 15.463]]}, "run_times": ["melt and quench of 2 cells with the learned potential PET-MAD, 64 runs (166 atoms): 2,006 to 6,057 s each on 4 vCPUs (AMD EPYC, Intel Xeon).", "r²SCAN relaxation, 127 runs (166 atoms): 87 to 971 s each on 16 vCPUs (AMD EPYC, Intel Xeon).", "HSE06 single point, 4 runs (166 atoms): 554 to 1,938 s each on 16 vCPUs (AMD EPYC, Intel Xeon)."]}